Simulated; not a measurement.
{"film": "amorphous In–Zn oxide (In:Zn = 1:2)", "defect": "two H in an oxygen vacancy", "method": "Plane-wave PAW DFT in VASP 6.6.1, with the potentials In_d, Ga_d_GW, Zn, O and H, at 450 eV, in a periodic amorphous cell of about 72 metal atoms, made self-consistent at the one k-point (¼, ¼, ¼). Each run begins with a rough one in PBEsol, which in a charged cell gives a BRMIX warning, as it starts from neutral atoms. Every run is a single point at a structure that r²SCAN relaxed in our DFT code, in a cell that a learned potential had quenched. A defect's structure is a minimum from a search about one site. It needn't be the lowest there, nor its charge the stable one. The cell has one defect for about 100 O, and a uniform background cancels any charge. Its O are matched to the perfect film's by the least movement, which also names any vacant site, and a distance from the defect is from the nearest of that site and its H. r²SCAN and LAK are meta-GGAs, and HSE06 is a screened hybrid. A shift is a core electron's binding energy, as XPS sees it, less its element's mean in the perfect cell. An initial-state shift has no hole, and is that of the depth of r²SCAN's 1s level, for the metals too. A shift with the hole comes from the cost in total energy of taking an electron from one atom's O 1s, In 3d, Ga 2p or Zn 2p shell and out of the cell, while the valence electrons relax, without spin, and the atoms and the other core electrons are held. That cost less the 1s level's depth is set against its mean over eight O, or two atoms of that metal, drawn at random from the perfect cell, and the difference is added to the initial-state shift. A defect's cell is aligned with the perfect one on the levels of the half of the atoms that lie furthest from the defect. The atoms described are any hydroxyl's O, the nearest metal to any H on metal and, where electrons are trapped, the nearby metal or pair of metals whose spheres gain most s electrons in r²SCAN. Beside an H, those must also match the metals that hold the electrons in our DFT code. If that leaves no O or no metal, the most changed one is added, which is that within 4 Å whose 1s level the defect moves most, up or down. In, Ga and Zn count as bonded to O within 2.65, 2.35 and 2.5 Å, and to H within 2.45, 2.2 and 2.25, and H to O within 1.3.", "film's_making": "The film is modelled by 7 cubic, periodic and stoichiometric cells of 156 atoms, with no surface and no hydrogen of their own. A learned potential cooled each from a melt, at 10 K/ps from 1,900 to 700 K, at no pressure. 1 more of this film's cells was dropped for beginning to crystallise. r²SCAN relaxed the cells to zero pressure, though a cube keeps a shear stress of about 1 GPa, and aged them: it put a vacancy (neutral, and +2) or a proton at each O, or a hydride beside each metal atom, relaxed, undid that and relaxed again, and kept any form that was over 0.04 eV lower with no O–O or metal–metal bond. A wider search can still find lower ones. A sputtered or ALD film isn't made so, and its structure may differ.", "known_errors": "An initial-state shift can have the wrong sign beside a defect: in our first 450 or so defects, r²SCAN's hole added 0.4 to 1.0 eV at a hydroxyl, and took 0.3 to 1.0 eV from a metal with trapped electrons, 0.2 ± 0.1 from a hydride's metal and 0.1 ± 0.2 from an O beside a vacancy. Beside a charged defect that was alone, with no free carriers, the shifts would be roughly 0.2 eV higher for each positive charge and lower for each negative one, which can be 100% of them, and that isn't added. The few drawn atoms leave the zero of the shifts with a hole unsure by about 0.04 eV, or 8% of a shift of 0.5 eV. In five defects' cells, a cutoff of 600 eV or four k-points moved r²SCAN's shifts by at most 0.01 eV, or 2% of their mean size. Between gases, such shifts were within about 5% of those of PySCF with all electrons, though each metal had only two or three gases. No larger cell was tried, and no second code has repeated a film.", "lab_check": "Against hydroxyls' measured O 1s shifts in eight crystalline hydroxides and oxyhydroxides, r²SCAN's were 14% (0.16 eV) off on average, mostly too small, which passes our bar of 25%. LAK's and HSE06's were 12% off. In amorphous InGaZnO₄, ZnGa₂O₄ and ZnAl₂O₄, seven separations of O 1s from a metal's line, less the same in that metal's own oxide, were 92% (0.23 eV) off in r²SCAN, which misses that bar, though the sources themselves scatter by 0.1 to 0.3 eV. The shifts of metal–metal bonds in GaSe and InSe had the right sign and were 33% too small, but are too few for a test. No shift at a vacancy or a hydride was checked.", "series": "XPS shifts: pairs of H in oxygen vacancies in amorphous In–Zn oxide (In:Zn = 1:2)", "cell": {"name": "cell 3, site 97", "atoms_with_no_defect": "In24 Zn48 O84", "side_Å": 12.44, "film's_density_g/cm³": 6.17}, "charge": "+2", "hydrogen_is": "one H on metal and a hydroxyl", "metals_about_the_vacant_site_in_the_perfect_film": "In2Zn2", "atoms_within_4_Å_of_the_defect_or_described_below,_by_their_numbers_in_this_cell,_xyz_in_Å": "the vacant site: 0.29 -0.27 -0.30; H 155: 0.00 0.00 0.00; H 156: 1.76 2.03 2.42; O 77: 1.40 2.56 3.16; In 21: -0.55 1.55 -0.90; Zn 59: -0.45 -1.04 1.54; O 121: 2.84 1.31 0.80; Zn 48: 3.86 1.09 2.38; Zn 24: -0.61 2.39 2.70; Zn 28: -1.52 -1.44 -1.44; O 139: 1.50 -1.68 1.36; In 11: 1.81 3.26 0.13; O 103: -0.19 2.75 0.81; In 7: 1.91 1.61 5.04; O 119: -2.05 0.39 -1.77; Zn 64: 2.38 4.53 3.38; In 12: 2.96 -0.81 0.11; O 118: -1.84 -2.03 0.43; O 152: 3.94 1.67 4.26; O 128: -0.10 -2.80 -1.60; O 115: -1.18 0.49 2.67; Zn 55: 1.13 -3.11 0.12; O 78: 1.27 2.18 -1.84; O 97: 1.99 4.95 1.49; O 148: 3.29 0.05 -1.80; O 73: 2.66 -2.66 -0.99; O 125: 1.47 -0.43 4.85; O 147: 3.76 -0.93 2.93; O 106: -0.30 1.53 5.49; O 130: 2.44 3.42 5.82; Zn 42: 2.34 1.11 -3.14; Zn 37: -3.71 0.26 -0.74; O 108: -0.16 -2.06 3.35; O 142: 0.93 5.32 4.43; O 100: 3.73 3.63 -0.59; In 5: 1.56 -2.99 -2.86; O 123: -1.69 3.49 3.78", "about_this_form": ["The perfect film here is a lower form of the cell, to which the search for this defect led, though the drawn atoms are the first form's."], "atoms": [{"line": "O 1s of atom 77", "is": "a hydroxyl's O", "neighbours_(and_how_many_O_each_metal_has)": "Zn at 2.07 Å (4 O), In at 2.17 Å (5 O), Zn at 2.21 Å (4 O); H at 0.974 Å", "from_the_defect_Å": 0.97, "in_the_perfect_film": "Zn at 1.99 Å (4 O), Zn at 2.00 Å (4 O), In at 2.10 Å (5 O)", "moved_from_there_Å": 0.18, "initial-state_shift_in_r²SCAN_eV": 1.05, "of_which_the_change_from_the_perfect_film_eV": 1.5, "shift_with_the_hole_eV": {"r²SCAN": 1.81, "LAK": 1.97, "HSE06": 1.86}}, {"line": "In 3d of atom 21", "is": "the nearest metal to an H on metal", "neighbours": "O at 2.08, 2.12, 2.14 and 2.18 Å; H at 1.87 Å; nearest metal In at 3.10 Å", "from_the_defect_Å": 1.87, "in_the_perfect_film": "O at 2.07, 2.11, 2.12, 2.13 and 2.24 Å; nearest metal Zn at 3.00 Å", "moved_from_there_Å": 0.07, "initial-state_shift_in_r²SCAN_eV": 0.17, "of_which_the_change_from_the_perfect_film_eV": 0.38, "shift_with_the_hole_eV": {"r²SCAN": 0.0, "LAK": -0.04, "HSE06": 0.03}}], "other_atoms_within_4_Å": {"columns": "the atom (and its neighbours), its distance from the defect in Å, its initial-state shift in r²SCAN, and the change in that from the perfect film, in eV", "rows": ["Zn 59 (4 O and 1 H, was 5 O) 1.91 0.24 0.48", "O 121 (In2Zn2) 2.08 0.42 0.36", "Zn 48 (4 O) 2.30 0.48 0.38", "Zn 24 (4 O) 2.41 -0.19 0.26", "Zn 28 (4 O, was 5 O) 2.44 0.08 0.51", "O 139 (In2Zn2) 2.48 0.26 0.45", "In 11 (6 O) 2.60 -0.01 0.05", "O 103 (In2Zn2) 2.63 0.29 0.10", "In 7 (5 O) 2.65 0.16 0.28", "O 119 (In2Zn2) 2.74 0.10 0.21", "Zn 64 (4 O) 2.74 0.39 0.39", "In 12 (5 O, was 6 O) 2.75 0.16 0.48", "O 118 (InZn3) 2.78 -0.02 0.32", "O 152 (In2Zn2) 2.87 -0.05 0.20", "O 128 (In2Zn2, was In2Zn3) 2.87 0.10 0.19", "O 115 (In2Zn2) 2.96 0.33 0.12", "Zn 55 (4 O) 2.99 0.23 -0.10", "O 78 (In3Zn) 3.06 0.09 0.28", "O 97 (InZn3) 3.07 -0.17 0.18", "O 148 (InZn3) 3.37 0.02 0.26", "O 73 (In2Zn2, was In2Zn3) 3.44 -0.29 0.06", "O 125 (In4) 3.48 0.18 0.09", "O 147 (In2Zn2) 3.61 -0.07 0.29", "O 106 (In2Zn2) 3.73 0.09 -0.04", "O 130 (InZn2) 3.73 -0.19 0.09", "Zn 42 (4 O) 3.77 -0.01 0.19", "Zn 37 (4 O) 3.79 0.15 0.14", "O 108 (In2Zn2) 3.94 -0.26 0.12", "O 142 (In2Zn2) 3.94 0.03 0.09", "O 100 (InZn3) 3.94 -0.18 0.11", "In 5 (5 O) 3.95 -0.28 -0.01", "O 123 (InZn3) 3.99 -0.57 0.08"]}, "initial-state_shifts_in_r²SCAN_of_the_cell's_82_O_other_than_a_hydroxyl's": {"mean_change_from_the_perfect_film_of_the_20_within_4_Å_eV": 0.18, "greatest_eV": {"here": 0.7, "at_the_same_sites_in_the_perfect_film": 0.66}, "number_over_+0.8_eV": {"here": 0, "at_the_same_sites_in_the_perfect_film": 0}}, "rough_addition_to_the_shifts_beside_the_defect_if_it_were_alone,_with_no_background_or_free_carriers,_as_a_point_charge_in_the_film's_calculated_static_permittivity_eV": 0.39, "mean_seconds_for_one_hole_on_16_vCPUs,_with_the_last_two_starting_from_r²SCAN's_orbitals": {"the start in PBEsol": 214, "r²SCAN": 363, "LAK": 411, "HSE06": 2196}, "run_times": ["r²SCAN ground state, with core levels and field gradients, in VASP, 2 runs (156 to 157 atoms): 563 to 977 s each on 16 vCPUs (AMD EPYC, Intel Xeon).", "single points with a core hole in r²SCAN, then LAK, then HSE06, in VASP, 2 runs (157 atoms): 2,711 to 3,662 s each on 16 vCPUs (Intel Xeon).", "LAK ground state, with core levels and field gradients, in VASP (157 atoms): 699 s on 16 vCPUs (AMD EPYC).", "HSE06 ground state, with core levels and field gradients, in VASP (157 atoms): 3,514 s on 16 vCPUs (AMD EPYC)."]}